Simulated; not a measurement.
{"material": "amorphous Si₇₁H₂₄B₅ at 1.995 g/cm³", "nominal_atomic_percent": {"B": 5.0, "H": 24.0, "Si": 71.0}, "how_its_cells_were_made": "Learned potentials (NEPs) cooled 6 melts of about 119 atoms (starting temperature 2100 to 2500 K) at 4.6 to 80 K/ps, at the stated density. Of several coolings of each, the amorphous one of lowest energy was annealed by the learned potential PET-MAD. The amorphous ones were 6 from NEP89. VASP, in r²SCAN+rVV10 without spin, then relaxed each glass's atoms at 0 K. Springs hindered gas molecules from forming while it was hot. The density is an input. So fast a quench leaves far more dangling bonds than a real film has, and the composition may really crystallise or unmix.", "caution": "Some of these results are doubtful; see the notes after them.", "cell": "Number 2 of 6. One cell's values scatter about the glass's.", "atoms_in_the_cell": {"B": 6, "H": 30, "Si": 87}, "structure": {"method": "A learned potential's quench, last relaxed in r²SCAN+rVV10 by our DFT code.", "cubic_cell_side_angstrom": 12.832, "positions_angstrom": {"B": [[0.2, 6.85, 4.31], [10.28, 5.55, 5.88], [7.13, 3.18, 3.18], [6.43, 7.61, 7.9], [8.19, 10.04, 12.78], [7.17, 4.69, 3.88]], "H": [[12.73, 5.72, 8.04], [10.23, 3.49, 1.03], [3.88, 5.15, 10.66], [2.17, 2.89, 12.79], [9.42, 2.83, 4.76], [12.28, 4.38, 11.19], [3.3, 5.01, 2.06], [5.01, 2.01, 1.55], [10.69, 5.53, 3.01], [11.95, 8.08, 9.09], [6.32, 5.51, 3.59], [12.01, 7.33, 1.68], [10.37, 6.27, 6.85], [8.33, 6.08, 2.67], [3.17, 7.06, 1.42], [0.44, 12.71, 9.11], [4.23, 6.97, 4.38], [4.24, 4.41, 12.8], [0.06, 5.22, 1.79], [4.93, 4.93, 5.48], [0.97, 7.09, 3.38], [4.06, 4.13, 7.99], [1.06, 6.74, 11.65], [10.87, 4.49, 6.02], [0.77, 6.55, 5.33], [10.91, 12.22, 4.5], [10.26, 7.67, 3.8], [1.2, 4.05, 5.93], [6.17, 7.59, 5.07], [11.23, 6.11, 12.22]], "Si": [[8.78, 2.17, 3.57], [9.33, 8.42, 0.41], [2.68, 4.5, 3.32], [10.13, 0.42, 9.29], [6.3, 0.11, 3.92], [3.98, 6.63, 10.41], [1.29, 5.61, 8.59], [5.19, 10.37, 10.01], [5.72, 2.3, 4.36], [4.05, 8.14, 0.88], [6.47, 10.6, 6.67], [11.18, 10.06, 3.16], [8.86, 10.53, 3.6], [5.38, 7.57, 11.96], [2.86, 8.88, 6.91], [12.22, 12.51, 10.17], [6.01, 12.16, 1.76], [8.27, 5.3, 5.53], [7.74, 7.02, 1.66], [9.08, 12.74, 6.81], [0.35, 10.19, 0.53], [7.62, 8.04, 9.46], [8.91, 12.01, 12.53], [5.86, 8.5, 2.35], [1.72, 7.17, 10.38], [6.85, 12.79, 7.46], [5.7, 0.9, 11.22], [7.28, 10.25, 1.75], [11.5, 8.68, 1.34], [2.81, 6.5, 7.0], [2.45, 12.25, 7.83], [12.13, 2.75, 3.51], [3.77, 11.5, 1.93], [2.14, 1.27, 5.16], [2.28, 9.77, 4.78], [10.86, 0.38, 0.65], [2.93, 11.95, 5.62], [6.5, 12.26, 9.67], [3.17, 10.88, 11.06], [7.26, 7.38, 6.08], [1.27, 10.22, 7.99], [12.23, 11.82, 2.01], [6.39, 2.63, 1.38], [3.51, 2.34, 3.61], [2.78, 10.08, 0.39], [0.54, 0.69, 3.37], [0.36, 4.96, 3.23], [5.67, 4.08, 12.53], [11.7, 2.01, 5.75], [8.7, 11.72, 10.21], [4.29, 9.84, 3.56], [2.59, 0.69, 2.16], [9.89, 2.18, 7.21], [9.93, 10.49, 7.06], [3.35, 0.44, 11.2], [5.11, 11.37, 5.04], [7.09, 0.67, 0.24], [7.9, 3.57, 7.15], [5.03, 9.24, 7.96], [8.34, 6.06, 10.59], [4.66, 2.83, 8.45], [1.16, 3.16, 8.92], [12.81, 8.99, 4.56], [0.9, 2.73, 6.6], [10.1, 2.69, 9.57], [12.37, 10.37, 11.16], [3.74, 5.71, 5.01], [12.54, 1.18, 11.94], [9.3, 9.67, 9.17], [8.32, 9.48, 5.65], [8.59, 12.77, 4.4], [12.15, 12.54, 5.28], [12.21, 3.05, 10.52], [1.94, 1.41, 12.81], [2.85, 1.44, 9.12], [10.42, 2.31, 1.94], [10.22, 7.0, 11.59], [10.94, 6.39, 4.22], [12.26, 10.39, 6.45], [4.77, 6.7, 8.27], [6.08, 2.09, 6.73], [6.01, 3.07, 10.41], [6.8, 9.29, 11.34], [1.44, 9.55, 10.15], [11.11, 8.66, 10.2], [6.96, 5.98, 12.53], [8.07, 3.92, 9.53]]}}, "density": {"method": "It's an input.", "g_per_cm3": 1.99}, "pressure": {"method": "The static pressure at that density, in r²SCAN+rVV10 by our DFT code.", "known_error": "It was within 1.5 GPa of VASP's in 19 films. It depends on the quench, and isn't a prediction of a deposited film's stress.", "gpa": -0.2}, "thermal_conductivity": {"method": "Calculated by the harmonic theory of Allen and Feldman, in r²SCAN+rVV10 without spin, by our plane-wave PAW DFT code. That relaxed the cell's atoms again at its volume, to 0.003 eV/Å, and found its force constants by perturbation theory, at 500 eV and the k-point (¼, ¼, ¼). They were interpolated to 4×4×4 wavevectors. The long-ranged forces of the Born charges are left out in this cell, where the filled and empty levels at that k-point, which may be a defect's, lie within 0.5 eV, and the levels there are smeared by 0.05 eV. A mode's diffusivity sums its couplings to the others by the heat flux, and we gave that sum's delta function a Gaussian's standard deviation of 1.1 meV, which is four spacings of the lower half of the modes. The modes have Bose–Einstein statistics, and the structure is frozen at every temperature. Anharmonicity, the long free paths of sound waves, any electrons' heat and a film's interfaces are left out.", "known_error": "It failed its check, and can read far too low. For 17 films of silicon nitride, silicon and carbon at room temperature, it gave a median 0.7 of the measured value, and 0.4 to 1.0 for eight in ten. It told them apart no better than one constant does. Hydrogenated silicon came out at a third of the measured value, and a bulk diamond-like carbon at under a tenth. Three carbon films read 0.8 to 1.5 at room temperature, and 0.4 to 0.9 at 100 K.", "cautions": ["Some of these results are doubtful; see the notes after them."], "at_300_k_w_per_m_k": 0.542, "along_x_y_and_z_at_300_k_w_per_m_k": [0.581, 0.5, 0.544], "by_temperature_w_per_m_k": {"100 K": 0.338, "150 K": 0.433, "200 K": 0.488, "250 K": 0.521, "300 K": 0.542, "400 K": 0.566, "500 K": 0.578, "600 K": 0.585}, "notes_on_the_results": {"cautions": ["In this cell, halving or doubling the Gaussian changes the value at 100 K by 14%."]}}, "notes_on_the_results": {"caution": ["Some or all of this glass's cells have partly unmixed, into domains about as wide as a cell. So the values can depend on the cell's size, and needn't be a uniform glass's."]}, "run_times": ["r²SCAN+rVV10 relaxation, perturbation theory and Allen–Feldman sums in our DFT code (123 atoms): 1,928 s on 16 vCPUs (AMD EPYC)."]}